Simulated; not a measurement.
{"formula": "YCu2P2", "space_group": "P-3m1", "property": "electric field gradients and quadrupole couplings", "method": {"name": "r²SCAN", "program": "dft", "known_error": "In our tests on 74 crystals, 83 quadrupole couplings of various elements lay typically 10% from the measured ones, and within 25% four times in five, though small ones can be far off."}, "notes": ["The gradients are for atoms at rest. Vzz is the tensor's principal value of largest size. A coupling is the size of eQVzz/h, for the isotope's tabulated quadrupole moment Q (Stone, IAEA, INDC(NDS)-0833, 2021)."], "caution": "Some of these results are doubtful; see the notes after them.", "structure": {"cell": {"a": 3.893, "c": 6.408}, "sites": [["Y", "1a", 0, 0, 0], ["Cu", "2d", "1/3", "2/3", 0.3645], ["P", "2d", "1/3", "2/3", 0.7333]], "relaxed_in": "r²SCAN", "starting_structure": "a calculated one from the Alexandria database"}, "values": {"sites": {"Y": {"Vzz_1e21_V_per_m2": -0.24, "asymmetry": 0.0}, "Cu": {"Vzz_1e21_V_per_m2": 1.33, "asymmetry": 0.0, "Vzz_axis": "along c (towards a neighbouring P)", "isotope": "63Cu", "quadrupole_coupling_size_MHz": 7.07, "highest_NQR_line_MHz": 3.53}, "P": {"Vzz_1e21_V_per_m2": -0.01}}}, "ground_state": {"method": "r²SCAN", "program": "dft", "energy_above_hull_meV_per_atom": 0, "magnetic_order": "none"}, "notes_on_the_results": {"notes": ["By Löwdin's projections, Cu's d orbitals hold 9.68 electrons, and dxy + dx²−y² − (dxz + dyz)/2 − dz² is +0.02, with z along the axis of Vzz. These counts move charge from anions to cations, so they compare only between sites with like neighbours, and to about 0.03 electron. A positive imbalance makes Vzz more positive, but uneven p orbitals, which aren't counted, often outweigh it.", "At Y and P, a coarser mesh of k-points may change the gradient by up to a quarter, or by 0.04 × 10²¹ V/m² where it is small.", "At P the asymmetry comes out as 0.00. Only Vzz is given as a value, and it shows only that the gradient is near zero, since in a metal so small a one may be mostly the k-mesh's noise."]}, "run_times": {"this_property": ["r²SCAN single point with electric field gradients (5 atoms, 5,616 k-points): 10 s on 16 vCPUs (AMD EPYC).", "r²SCAN single point with electric field gradients (5 atoms, 2,560 k-points): 14 s on 4 vCPUs (AMD EPYC).", "r²SCAN single point (5 atoms, 1,352 k-points): 15 s on 4 vCPUs (AMD EPYC).", "Together these used 4.6 vCPU-minutes."]}}